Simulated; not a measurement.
{"film": "amorphous Ga–Zn oxide (Ga:Zn = 1:1)", "defect": "an oxygen vacancy", "method": "Plane-wave PAW DFT in VASP 6.6.1, with the potentials In_d, Ga_d_GW, Zn, O and H, at 450 eV, in a periodic amorphous cell of about 72 metal atoms, made self-consistent at the one k-point (¼, ¼, ¼). Each run begins with a rough one in PBEsol, which in a charged cell gives a BRMIX warning, as it starts from neutral atoms. Every run is a single point at a structure that r²SCAN relaxed in our DFT code, in a cell that a learned potential had quenched. A defect's structure is a minimum from a search about one site. It needn't be the lowest there, nor its charge the stable one. The cell has one defect for about 100 O, and a uniform background cancels any charge. Its O are matched to the perfect film's by the least movement, which also names any vacant site, and a distance from the defect is from the nearest of that site and its H. The O K edge is the absorption of X-rays by one O's 1s electron, in the dipole approximation, as the mean of three polarisations. The cell is made self-consistent, without spin, with a whole 1s electron or half of one taken from that O and from the cell, in the meta-GGA r²SCAN or LAK. With that density held, the empty levels are found at four special k-points. A line's energy is its level, plus the cost in total energy of the whole hole in the same functional, plus one constant for each method, which puts crystalline ZnO's highest peak at 537.6 eV, the median of seven published spectra, which span 1.1 eV. Lines are Gaussians, 1 eV wide at half height, and there are no vibrations or excitations of a second electron. Everything is for 528 to 548 eV. The edge is where the cross-section first reaches 0.25 Mb, the mean energy is weighted by it, and a peak is a maximum that stands out by 3% of the highest. An initial-state shift is the depth of r²SCAN's 1s level with no hole, less the mean in the perfect cell. For that, the levels of the half of the atoms that lie furthest from the defect are aligned with the perfect cell's. The O is the hydroxyl's, or at a vacancy the one within 4 Å whose level the vacancy changes most, up or down. It's compared with the O at the same site of the perfect film. A film's spectrum would be the mean over all its O. The initial-state shifts aren't corrected for the charged defect's periodic images or background. In, Ga and Zn count as bonded to O within 2.65, 2.35 and 2.5 Å, and to H within 2.45, 2.2 and 2.25, and H to O within 1.3.", "film's_making": "The film is modelled by 8 cubic, periodic and stoichiometric cells of 162 atoms, with no surface and no hydrogen of their own. A learned potential cooled each from a melt, at 10 K/ps from 1,900 to 700 K, at no pressure. r²SCAN relaxed the cells to zero pressure, though a cube keeps a shear stress of about 1 GPa, and aged them: it put a vacancy (neutral, and +2) or a proton at each O, or a hydride beside each metal atom, relaxed, undid that and relaxed again, and kept any form that was over 0.04 eV lower with no O–O or metal–metal bond. A wider search can still find lower ones. A sputtered or ALD film isn't made so, and its structure may differ.", "known_errors": "At three sites in r²SCAN with a whole hole, a 3×3×3 mesh in place of the four k-points changed the cross-section by 1% on average, and moved the edge and peaks by at most 0.1 eV, though a faint peak can come or go. No larger cell was tried, and no second code has repeated a spectrum.", "lab_check": "Six measured peaks of crystalline β-Ga₂O₃, In₂O₃ and Mg(OH)₂ were compared with our nearest ones. On the scale that we had fixed beforehand, from the highest peaks of ZnO and MgO, r²SCAN's with a whole hole were 1.0 eV off on average, or 30% of the peaks' spacing, which misses our bar of 15%. That matched different peaks of MgO, so after seeing the spectra we set the scale here on ZnO alone. On it the miss is 0.5 eV (15%) with a whole hole in either functional, which is no fresh test. Half a hole does as well on the oxides, but gives no separate first peak in the hydroxide. The heights weren't checked, and we found no measured spectrum of a film like these or of a defect.", "series": "O K edges: oxygen vacancies in amorphous Ga–Zn oxide (Ga:Zn = 1:1)", "cell": {"name": "cell 7, site 87", "atoms_with_no_defect": "Ga36 Zn36 O90", "side_Å": 12.69, "film's_density_g/cm³": 5.17}, "charge": "+2", "metals_about_the_vacant_site_in_the_perfect_film": "GaZn2", "atoms_within_4_Å_of_the_defect_or_described_below,_by_their_numbers_in_this_cell,_xyz_in_Å": "the vacant site: 0.00 0.00 0.00; O 103: 0.38 -1.97 0.11; Zn 51: 0.95 -1.18 1.95; Zn 44: -1.88 -0.13 1.71; Ga 22: -0.24 -0.40 -2.75; O 100: -1.44 0.90 -2.35; O 119: 1.55 -0.08 -2.50; O 102: -3.00 0.37 0.10; Ga 4: -0.86 -2.80 -0.90; O 114: -0.81 -1.30 2.71; O 127: 1.95 0.63 2.36; O 139: -0.79 3.22 0.17; O 98: 2.74 -1.59 1.11; O 132: -0.21 -2.22 -2.53; O 121: -1.62 1.63 2.47; Ga 17: 2.08 -2.66 -0.20; Ga 35: 3.27 0.17 1.08; Ga 13: 2.61 1.44 -2.05; Ga 11: -3.18 0.71 -1.73; O 116: -2.60 -2.61 -0.48; O 145: 1.44 2.88 -1.85; O 125: 3.50 1.28 -0.40; Zn 54: 0.99 3.81 -0.20", "about_this_form": ["A wider search in r²SCAN has since found a lower form at this site and charge.", "The film doesn't go back once this defect is undone, so its changes include a lasting rearrangement."], "O": "atom 139", "is": "the most changed O within 4 Å", "neighbours_(and_how_many_O_each_metal_has)": "Ga at 1.80 Å (4 O), Zn at 1.91 Å (4 O), Zn at 1.91 Å (4 O)", "from_the_defect_Å": 3.32, "in_the_perfect_film": "Ga at 1.90 Å (4 O), Zn at 1.98 Å (4 O), Zn at 1.99 Å (4 O), Zn at 2.03 Å (4 O)", "moved_from_there_Å": 0.25, "initial-state_shift_in_r²SCAN_eV": -0.39, "of_which_the_change_from_the_perfect_film_eV": -0.86, "absorption_in_the_perfect_film": {"cross-section_in_Mb_at_every_0.5_eV_from_528_eV": {"r²SCAN, whole hole": "0.00 0.00 0.00 0.00 0.00 0.00 0.00 0.01 0.04 0.14 0.38 0.66 0.89 1.11 1.21 1.30 1.21 0.89 0.72 0.82 0.90 0.90 0.80 0.64 0.53 0.50 0.47 0.42 0.39 0.36 0.33 0.33 0.34 0.33 0.32 0.32 0.31 0.30 0.32 0.34 0.35", "r²SCAN, half a hole": "0.00 0.00 0.00 0.00 0.00 0.00 0.01 0.03 0.08 0.19 0.33 0.47 0.66 0.85 1.10 1.38 1.40 1.17 1.00 0.94 0.96 1.09 1.06 0.88 0.80 0.76 0.67 0.59 0.52 0.47 0.44 0.43 0.42 0.39 0.39 0.38 0.36 0.35 0.36 0.37 0.39", "LAK, whole hole": "0.00 0.00 0.00 0.00 0.00 0.00 0.00 0.01 0.05 0.18 0.43 0.68 0.91 1.10 1.21 1.29 1.10 0.80 0.71 0.81 0.86 0.86 0.75 0.61 0.51 0.48 0.45 0.40 0.38 0.34 0.31 0.31 0.32 0.32 0.31 0.32 0.31 0.31 0.32 0.34 0.35"}, "peaks_in_eV_(and_Mb)": {"r²SCAN, whole hole": "535.6 (1.31), 538.3 (0.91)", "r²SCAN, half a hole": "535.8 (1.43), 538.7 (1.11)", "LAK, whole hole": "535.4 (1.29), 538.3 (0.86)"}, "edge_eV": {"r²SCAN, whole hole": 532.77, "r²SCAN, half a hole": 532.73, "LAK, whole hole": 532.67}, "mean_energy_eV": {"r²SCAN, whole hole": 538.57, "r²SCAN, half a hole": 538.96, "LAK, whole hole": 538.52}}, "absorption_with_the_defect": {"cross-section_in_Mb_at_every_0.5_eV_from_528_eV": {"r²SCAN, whole hole": "0.00 0.00 0.00 0.00 0.00 0.01 0.03 0.09 0.21 0.36 0.50 0.63 0.78 1.00 1.18 1.04 0.82 0.77 0.81 0.84 0.84 0.79 0.68 0.61 0.60 0.54 0.44 0.38 0.35 0.37 0.40 0.38 0.37 0.37 0.36 0.33 0.33 0.34 0.33 0.31 0.32", "r²SCAN, half a hole": "0.00 0.00 0.00 0.00 0.00 0.02 0.05 0.13 0.22 0.30 0.39 0.47 0.59 0.86 1.05 1.07 1.07 1.04 0.93 0.89 1.00 0.98 0.84 0.88 0.90 0.74 0.60 0.52 0.50 0.51 0.49 0.47 0.45 0.44 0.41 0.40 0.41 0.39 0.35 0.35 0.39", "LAK, whole hole": "0.00 0.00 0.00 0.00 0.00 0.01 0.04 0.11 0.24 0.39 0.52 0.65 0.82 1.06 1.16 0.96 0.76 0.76 0.81 0.82 0.80 0.73 0.63 0.60 0.60 0.52 0.41 0.35 0.33 0.36 0.37 0.36 0.36 0.36 0.34 0.32 0.32 0.34 0.32 0.30 0.32"}, "peaks_in_eV_(and_Mb)": {"r²SCAN, whole hole": "535.0 (1.18), 537.8 (0.84), 543.0 (0.40)", "r²SCAN, half a hole": "535.4 (1.07), 538.2 (1.02), 539.8 (0.92)", "LAK, whole hole": "534.9 (1.16), 537.5 (0.82), 543.0 (0.37)"}, "edge_eV": {"r²SCAN, whole hole": 532.14, "r²SCAN, half a hole": 532.2, "LAK, whole hole": 532.04}, "mean_energy_eV": {"r²SCAN, whole hole": 538.6, "r²SCAN, half a hole": 539.01, "LAK, whole hole": 538.5}}, "change_from_the_perfect_film_eV": {"edge": {"r²SCAN, whole hole": -0.63, "r²SCAN, half a hole": -0.53, "LAK, whole hole": -0.63}, "mean energy": {"r²SCAN, whole hole": 0.03, "r²SCAN, half a hole": 0.05, "LAK, whole hole": -0.02}}, "run_times": ["r²SCAN ground state, with core levels and field gradients, in VASP, 2 runs (161 to 162 atoms): 645 to 821 s each on 16 vCPUs (AMD EPYC).", "r²SCAN single point with a core hole, and its absorption at that density, in VASP, 2 runs (161 to 162 atoms): 1,629 to 2,066 s each on 16 vCPUs (AMD EPYC).", "r²SCAN single point with half a core hole, and its absorption at that density, in VASP, 2 runs (161 to 162 atoms): 1,746 to 2,243 s each on 16 vCPUs (AMD EPYC, Intel Xeon).", "LAK single point with a core hole, and its absorption at that density, in VASP, 2 runs (161 to 162 atoms): 2,135 to 2,157 s each on 16 vCPUs (Intel Xeon).", "LAK ground state, with core levels and field gradients, in VASP, 2 runs (161 to 162 atoms): 380 to 658 s each on 16 vCPUs (AMD EPYC)."]}